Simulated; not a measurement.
{"property": "formation energy and charge levels of a defect in a 2D semiconductor or insulator", "host": "monolayer MoSSe (Janus 2H)", "formula": "MoSSe", "defect": "an adatom of Au on the Se face", "symbol": "Au_ad", "series": ["Adatoms on the Se face, in monolayer MoSSe, with what is put in changing", "Monolayers with Au as an adatom, with the host changing"], "method": "Plane-wave PAW DFT in our DFT code, on a free-standing monolayer that repeats only in its plane, with no symmetry and no vibrations. r²SCAN+rVV10 made 93 rough relaxations in a cell of 48 sites at one k-point, from different sites, remade bonds, random moves and net spins, and from the lowest neutral shapes among 120 relaxations in the learned potential PET-MAD and in another. r²SCAN+rVV10 relaxed the lowest few at each charge in the main cell of 108 sites at Γ, and HSE06, which has no dispersion here, relaxed the lowest few of those, and each charge's shape at the next. r²SCAN+rVV10 also tried HSE06's lowest. rev-vdW-DF2 relaxed only r²SCAN+rVV10's lowest, or failing that HSE06's. Each of these three functionals has its own lattice, which is held. Forces were brought under 0.025 eV/Å. The charges from −2 to +2 were tried. The screened hybrid is a single point on HSE06's structure. It is r²SCAN with a share of exact exchange that follows the sheet's calculated screening, from 6% at short range to 100% at long range. Spin–orbit coupling is only in the values that name it, which are single points with any moment along the normal. Each listed charge's lowest state in the main cell was tested by our DFT code's search for lower electronic states. A charged cell is corrected to a lone defect by our own form of the dielectric-slab correction (after Komsa and others, Phys. Rev. X 4, 031044), with r²SCAN+rVV10's static polarisabilities and the far atoms' potentials.", "lab_check_and_known_error": "This kind missed its lab check for levels, sites and ionisation energies, and passed it for the type of doping. The levels were measured by tunnelling in Mo and W dichalcogenides on substrates, while these sheets are free, and are themselves uncertain by 0.1 to 0.35 eV. With spin–orbit shifts added, HSE06's one-electron levels missed 21 measured depths by 0.30 eV on average (14% of the gap, against a mark of 10%), mostly by being shallower, and ordered 87% of clearly different pairs rightly. Its charge transition levels missed 12 by 0.29 eV (15%), the screened hybrid's by 0.27 (14%), and both ordered only 55% rightly. HSE06 had the measured type of doping in 24 of 26 cases, and the site, shape or spin in 10 of 14, some of them measured on thicker crystals, and two hosts' ionisation energies missed by 3% on average. Before doubtful measurements were set aside those were 25 of 29, 10 of 15 and, for three hosts, 6%. No formation energy was checked against a measurement. In r²SCAN+rVV10, and mostly in Mo and W dichalcogenides, a cell about twice as large moved formation energies and levels by 0.02 eV on average (under 1% of the mean energy or gap), though a shallow carrier's can move by 0.2. In that functional VASP repeated 49 formation energies to 0.02 eV on average (0.7% of their mean size), and 99 levels to under 0.01 eV (0.3% of the gap). In 59 cases from across this kind, a search with three times the starts found an HSE06 state that was over 0.1 eV lower (4% of a typical gap) at 10 of 195 charges, by up to 0.85 eV, though at none in a Mo or W dichalcogenide.", "definitions": "A defect counts as named while its guests stay near their sites and no other atom leaves its own by most of a bond. Other defects of the same atoms, such as swaps, weren't searched in full. Charge transition levels are thermodynamic, between the lowest shapes and spins found at each charge, and include the weakly screened energy of charging a sheet in vacuum. Of the band gaps, only the screened hybrid's and G₀W₀'s have that energy too, so a level just beyond another method's edge (a negative depth) can be inside a free sheet's gap. The screened hybrid's depths can be a few tenths of an eV too large, as its gap is mostly wider than G₀W₀'s and lacks spin–orbit coupling. A substrate or a dielectric would narrow the gap, and make donors and acceptors shallower. A carrier spreads over the cell if its mean weight on the outer half of the atoms is over 60% of that on all. A charge that is only such a carrier isn't counted, and a method that doesn't hold a charge has no value for its levels. A defect that is positive at mid-gap acts as a donor, and one that is negative as an acceptor, while a neutral one may still be a deep trap. There two charges are given where a level lies within 0.1 eV, and a neutral defect's spread carrier counts as given up. The screening length is 2π times the in-plane polarisability. One-electron levels are Kohn–Sham eigenvalues above that method's valence band, aligned by the far atoms with no charge correction. They're among the ten bands on either side of the last filled one, less those that spread over the cell. Without spin or spin–orbit coupling each holds two electrons. HSE06's solid reservoirs have r²SCAN+rVV10's cells, which are scaled to its own minimum unless they hold layers, chains or molecules. In a limit that is rich in one of the host's elements, the monolayer sets the other's, and no further compound is considered. A method in which the monolayer is unstable against its elements has no such limits. Heights count from the bent sheet, and nearest atoms are in Å from the defect's middle, with z along the normal. Moments are Hirshfeld's. A small v is a vacancy.", "notes": ["At the charge +2, r²SCAN+rVV10 didn't hold a further hole at the defect.", "At the charge -2, r²SCAN+rVV10 didn't hold a further electron at the defect."], "host_values": {"vacuum": "Energies count from the mean of the two faces' vacuum levels. In HSE06 that of the S face, at positive z, lies 0.78 eV above the Se face's.", "lattice_constants_Å": {"HSE06": [3.215], "r²SCAN+rVV10": [3.237], "rev-vdW-DF2": [3.236]}, "bonds_in_HSE06_Å": {"Mo–S": [2.4], "Mo–Se": [2.5]}, "band_gap_eV": {"HSE06": 2.1, "screened hybrid": 2.59, "r²SCAN+rVV10": 1.67, "rev-vdW-DF2": 1.61, "r²SCAN+rVV10 with spin–orbit coupling": 1.6, "G₀W₀ from r²SCAN, on HSE06's structure": 2.33}, "valence_band_from_the_vacuum_eV": {"HSE06": -6.07, "screened hybrid": -6.33, "r²SCAN+rVV10": -5.88, "rev-vdW-DF2": -5.86, "r²SCAN+rVV10 with spin–orbit coupling": -5.82}, "static_screening_length_in_r²SCAN+rVV10_Å": 46.3, "formation_energy_eV_per_formula_unit": {"HSE06": -2.58, "r²SCAN+rVV10": -2.38, "rev-vdW-DF2": -2.23}}, "formation_energy_when_neutral_eV": {"from fcc Au": {"HSE06": 2.47, "r²SCAN+rVV10": 2.82, "rev-vdW-DF2": 2.46}}, "energy_released_as_the_free_neutral_atom_joins_the_sheet_eV": {"HSE06": 0.44, "r²SCAN+rVV10": 1.0, "rev-vdW-DF2": 0.91}, "charge_with_the_Fermi_level_at_mid_gap": {"HSE06": "0", "screened hybrid": "0", "r²SCAN+rVV10": "0", "rev-vdW-DF2": "0"}, "charges_stable_within_the_gap": {"HSE06": [1, 0, -1], "screened hybrid": [1, 0, -1]}, "charge_transition_levels": [{"transition": "(+1/0)", "from_the_vacuum_eV": {"HSE06": -5.75, "screened hybrid": -5.82, "r²SCAN+rVV10": -5.8, "rev-vdW-DF2": -5.87, "r²SCAN+rVV10 with spin–orbit coupling": -5.79}, "above_the_valence_band_eV": {"HSE06": 0.31, "screened hybrid": 0.51, "r²SCAN+rVV10": 0.08, "rev-vdW-DF2": -0.01, "r²SCAN+rVV10 with spin–orbit coupling": 0.02}, "below_the_conduction_band_eV": {"HSE06": 1.79, "screened hybrid": 2.08, "r²SCAN+rVV10": 1.59, "rev-vdW-DF2": 1.62, "r²SCAN+rVV10 with spin–orbit coupling": 1.57}}, {"transition": "(0/-1)", "from_the_vacuum_eV": {"HSE06": -4.31, "screened hybrid": -4.41, "r²SCAN+rVV10": -4.49, "rev-vdW-DF2": -4.69, "r²SCAN+rVV10 with spin–orbit coupling": -4.5}, "above_the_valence_band_eV": {"HSE06": 1.76, "screened hybrid": 1.93, "r²SCAN+rVV10": 1.39, "rev-vdW-DF2": 1.17, "r²SCAN+rVV10 with spin–orbit coupling": 1.32}, "below_the_conduction_band_eV": {"HSE06": 0.35, "screened hybrid": 0.67, "r²SCAN+rVV10": 0.28, "rev-vdW-DF2": 0.44, "r²SCAN+rVV10 with spin–orbit coupling": 0.28}}], "agreement_of_the_methods": "HSE06, r²SCAN+rVV10 and rev-vdW-DF2 agree on the sign of the formation energy from the elements, and span 0.36 eV, or 13% of the largest. HSE06, screened hybrid, r²SCAN+rVV10 and rev-vdW-DF2 agree on its charge at mid-gap. From the vacuum, the 4 functionals' (+1/0) levels span 0.12 eV, or 6% of HSE06's gap. From the vacuum, the 4 functionals' (0/-1) levels span 0.38 eV, or 18% of HSE06's gap.", "states": [{"charge": 1, "method": "HSE06", "net_spin_μB": 0, "structure": "One Au lies 1.97 Å beyond the sheet's outer plane of atoms, in a hollow, with 3 Se at 2.71 (×2) and 2.73 Å.", "Bader_charges_e": ["Au +0.27"], "one_electron_levels_in_the_gap_eV": {"HSE06": ["0.84: empty, 46% on Au, 26% on Mo, 23% on Se, 6% on S"], "r²SCAN+rVV10 with spin–orbit coupling": ["0.40 (×2): empty"]}, "charge_correction_eV": 0.84, "nearest_atoms": ["Au 0.00 0.00 -3.58", "Se 0.00 -1.84 -1.59", "Se -1.61 0.95 -1.59", "Se 1.61 0.95 -1.59", "Mo -1.61 -0.91 0.08", "Mo 1.62 -0.91 0.07", "Mo 0.00 1.88 0.07"], "next_states_found": [{"higher_by_eV": {"HSE06": 0.02}, "net_spin_μB": 0, "structure": "One Au lies 2.28 Å beyond the sheet's outer plane of atoms, in line with a site of Se along the normal, with 1 Se at 2.38 Å."}]}, {"charge": 0, "method": "HSE06", "net_spin_μB": 1, "structure": "One Au lies 2.23 Å beyond the sheet's outer plane of atoms, in a hollow, with 3 Se at 2.85, 2.90 and 2.93 Å.", "largest_moments_μB": ["Au 0.60", "Mo 0.10", "Mo 0.09", "Mo 0.09"], "Bader_charges_e": ["Au -0.06"], "one_electron_levels_in_the_gap_eV": {"HSE06": ["0.57: up, filled, 51% on Au, 23% on Mo, 21% on Se, 5% on S", "1.48: down, empty, 44% on Au, 28% on Mo, 21% on Se, 6% on S"], "r²SCAN+rVV10 with spin–orbit coupling": ["0.38: filled", "0.94: empty"]}, "nearest_atoms": ["Au 0.00 0.00 -3.84", "Se -1.54 0.91 -1.62", "Se 0.07 -1.87 -1.62", "Se 1.68 0.92 -1.62", "Se -3.16 -1.87 -1.61", "Mo -1.54 -0.94 0.06", "Mo 0.07 1.84 0.06", "Se 0.07 3.71 -1.61", "Mo 1.67 -0.94 0.06", "Se 3.29 -1.87 -1.61"], "next_states_found": [{"higher_by_eV": {"HSE06": 0.0}, "net_spin_μB": 1, "structure": "One Au lies 2.27 Å beyond the sheet's outer plane of atoms, leaning from its nearest atom, with 1 Se at 2.69 Å."}]}, {"charge": -1, "method": "HSE06", "net_spin_μB": 0, "structure": "One Au lies 2.29 Å beyond the sheet's outer plane of atoms, in a hollow, with 3 Se at 2.92 Å.", "Bader_charges_e": ["Au -0.39"], "one_electron_levels_in_the_gap_eV": {"HSE06": ["1.26: filled, 48% on Au, 26% on Mo, 20% on Se, 6% on S"], "r²SCAN+rVV10 with spin–orbit coupling": ["0.94 (×2): filled"]}, "charge_correction_eV": 0.87, "nearest_atoms": ["Au 0.00 0.00 -3.92", "Se 0.00 -1.85 -1.67", "Se -1.61 0.94 -1.67", "Se 1.62 0.94 -1.67", "Mo -1.59 -0.92 0.03", "Mo 1.60 -0.92 0.03", "Mo 0.00 1.85 0.03", "Se -3.22 -1.86 -1.63", "Se 3.23 -1.86 -1.63", "Se 0.00 3.73 -1.63"], "next_states_found": [{"higher_by_eV": {"HSE06": 0.11}, "net_spin_μB": 0, "structure": "One Au lies 2.35 Å beyond the sheet's outer plane of atoms, in line with a site of Mo along the normal, with 3 Se at 2.96 (×2) and 2.97 Å."}]}], "lowest_neutral_shapes_of_the_search": [{"method": "r²SCAN+rVV10, roughly, in the small cell", "above_the_lowest_eV": 0.0, "net_spin_μB": 1, "structure": "One Au lies 2.10 Å beyond the sheet's outer plane of atoms, in a hollow, with 3 Se at 2.75, 2.82 and 2.84 Å."}, {"method": "r²SCAN+rVV10, roughly, in the small cell", "above_the_lowest_eV": 0.0, "net_spin_μB": 1, "structure": "One Au lies 2.15 Å beyond the sheet's outer plane of atoms, with 3 Se at 2.59, 3.00 and 3.02 Å."}], "run_times": ["r²SCAN+rVV10 single point in our DFT code (48 atoms): 18 s on 4 vCPUs (AMD EPYC).", "r²SCAN+rVV10 rough relaxations of the search, up to eight in turn, in our DFT code, 17 runs (49 atoms): 102 to 10,287 s each on 4 vCPUs (AMD EPYC, Intel Xeon).", "relaxations with a learned potential, and not DFT (49 atoms): 9 s on one shared H100.", "relaxations with the learned potential PET-MAD, and not DFT (49 atoms): 129 s on 16 vCPUs (AMD EPYC).", "r²SCAN+rVV10 single point in our DFT code, 5 runs (108 to 109 atoms): 32 to 112 s each on 16 vCPUs (AMD EPYC, Intel Xeon).", "r²SCAN+rVV10 relaxation in our DFT code, 10 runs (109 atoms): 36 to 5,863 s each on 16 vCPUs (AMD EPYC, Intel Xeon).", "HSE06 single point in our DFT code (108 atoms): 18 s on one H200.", "HSE06 relaxation in our DFT code, 8 runs (109 atoms): 11 to 19 s each on one H200.", "HSE06 search for a lower electronic state in our DFT code, 3 runs (109 atoms): 32 to 54 s each on one H100.", "r²SCAN+rVV10 search for a lower electronic state in our DFT code, 5 runs (109 atoms): 322 to 733 s each on 16 vCPUs (AMD EPYC, Intel Xeon).", "screened hybrid single point in our DFT code (108 atoms): 24 s on one H200.", "screened hybrid single point with a search for a lower electronic state in our DFT code, 3 runs (109 atoms): 37 to 80 s each on one H200.", "rev-vdW-DF2 single point in our DFT code (108 atoms): 30 s on 16 vCPUs (AMD EPYC).", "rev-vdW-DF2 relaxation with a search for a lower electronic state in our DFT code, 3 runs (109 atoms): 51 to 182 s each on 16 vCPUs (AMD EPYC, Intel Xeon).", "r²SCAN+rVV10 spin–orbit single point in our DFT code (108 atoms): 14 s on one H200.", "r²SCAN+rVV10 spin–orbit single point with a search for a lower electronic state in our DFT code, 3 runs (109 atoms): 17 to 28 s each on one H200.", "HSE06 search for a lower electronic state in our DFT code, 2 runs (109 atoms): 29 to 42 s each on one H200."]}